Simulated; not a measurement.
{"formula": "Sc2I3Br", "space_group": "C2/m", "property": "refractive index and optical absorption", "method": {"name": "r²SCAN+rVV10 by independent particles, moved to HSE06's gap, without excitons, local fields, phonons or spin–orbit coupling", "program": "dft", "known_error": "We have no test on magnets, and in our tests on 54 other crystals with direct gaps over 1.2 eV, it missed the refractive index measured below the gap by 3% on average."}, "notes": ["In a magnet one shift for all transitions is crude, and those within an ion's own shell, which colour many such crystals, are missing. Local fields would lower the index and the absorption most for light polarised perpendicular to its layers. In our tests on four layered semiconductors, that index less the one within the layers was 0.2 to 0.6 too high, so a large birefringence may be half the real one, and a small one many times too small or of the wrong sign. If p, d or f levels of I form a band edge, spin–orbit coupling mixes them, which can brighten a weak or forbidden transition, though not one that parity forbids, and can shrink the spread between polarisations.", "The onsets share the error of HSE06's gap. We have no test on such magnets, and in our tests on 44 magnetic insulators of 3d metals HSE06 missed the measured gap by 0.7 eV on average.", "Coordinates of k are in the reciprocal axes of the conventional cell.", "The remaining notes are on the crystal's structure and ground state.", "Without a U, the gap in r²SCAN+rVV10 of a compound with moments on an open d shell can be several times too narrow.", "r²SCAN+rVV10 can choose the wrong magnetic order, or give one to a crystal that really has none."], "caution": "Some of these results are doubtful; see the notes after them.", "structure": {"cell": {"a": 17.933, "b": 3.945, "c": 13.478, "beta": 125.73}, "sites": [["Sc", "4i", 0.2447, 0, 0.1009], ["Sc", "4i", 0.2519, 0, 0.6049], ["I", "4i", 0.1303, 0, 0.2011], ["I", "4i", 0.3913, 0, 0.5554], ["I", "4i", 0.3923, 0, 0.0726], ["Br", "4i", 0.1594, 0, 0.7228]], "relaxed_in": "r²SCAN+rVV10", "starting_structure": "a calculated one from the Alexandria database"}, "values": {"refractive_index_at_long_wavelengths": 3.36, "electronic_permittivity": 11.3, "refractive_index_at_589_nm": 2.24, "refractive_index_at_589_nm_by_polarisation": {"along b": 1.7, "at 56° from c": 2.41, "at 20° from a": 2.7}, "birefringence_at_long_wavelengths": 2.142, "birefringence_at_589_nm": 0.995, "abbe_number": null, "onset_of_direct_absorption_at_1_per_μm_eV": 0.58, "onset_above_band_gap_eV": 0.21, "onset_of_direct_absorption_at_10_per_μm_eV": 0.61, "direct_absorption_at_589_nm_per_μm": 26, "efficiency_of_an_ideal_solar_cell_0.5_μm_thick_by_direct_absorption_percent": 7.6}, "ground_state": {"method": "r²SCAN+rVV10", "program": "dft", "energy_above_hull_meV_per_atom": 6, "magnetic_order": "ferrimagnetic"}, "notes_on_the_results": {"notes": ["Every transition is moved up by 0.22 eV, which makes the least direct gap 0.58 eV, as in HSE06. The band gap in HSE06 is 0.37 eV, and without a phonon or the flip of a spin nothing is absorbed between the two.", "The transition across r²SCAN+rVV10's least direct gap, at a point near k = (0.98, 0.13, 0.02), is weak: its Kane energy 2|p|²/m is 0.40 eV, as a mean over polarisations. No transition at that point up to 3.0 eV higher has a mean Kane energy of 1 eV. But absorption is strong just above that gap, so the transition across the least direct gap doesn't describe the edge.", "Some polarisation reaches 1 per μm at 0.58 eV, and at 0.75 eV all of them do, a spread of 0.17 eV. The first polarisation lies along b and the last at 56° from a, 90° apart.", "Up to 8 eV, the mean ε₂, smoothed by 0.1 eV, has peaks of 16 at 0.7 eV, 5.4 at 2.1 eV and 6.4 at 6.0 eV.", "Light of 589 nm lies above the direct gap, so the index there is the real part of a complex one, which we haven't tested and which can change fast with the wavelength. The mean index doesn't rise from 656 nm to 486, where it is 2.71 and 1.51, so it has no Abbe number.", "Sunlight (AM1.5G) offers 67.3 mA/cm² above the band gap of 0.37 eV, of which a film 500 nm thick on a mirror, with no reflection at its front, absorbs 62.9 by direct transitions. With only the radiative loss of a perfect absorber with that gap, a film's efficiency would be 7.6%.", "Where absorption is strong near so narrow a direct gap, a small error in that gap changes the index greatly, even at long wavelengths. So the index, the permittivity and any birefringence may be far off.", "The remaining notes are on the crystal's structure and ground state.", "The crystal's relaxation moved far from the starting structure.", "Its opposed Sc moments are equal, as in an antiferromagnet, and it counts as ferrimagnetic only because no symmetry relates their sites."]}, "run_times": {"this_property": ["HSE06 single point with band energies, 3 runs (12 atoms, 24 k-points, spin-polarised): from 1.9 min (bands at 14 k-points) to 3.0 min (bands at 15 k-points) on 16 vCPUs (Intel Xeon), summing to 7.2 min.", "r²SCAN+rVV10 single point with independent-particle optics (12 atoms, 120 k-points, 60-point k-mesh for the optics, 168 bands, k·p interpolation between the k-points, spin-polarised): 48 s on 16 vCPUs (AMD EPYC).", "r²SCAN+rVV10 single point with independent-particle optics (12 atoms, 120 k-points, 1 k-point for the optics, 37 empty bands, spin-polarised): 69 s on 16 vCPUs (Intel Xeon).", "Together these used 2.4 vCPU-hours."]}}